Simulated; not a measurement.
{"formula": "Ni6B2P", "space_group": "Immm", "property": "electric field gradients and quadrupole couplings", "method": {"name": "r²SCAN", "program": "our DFT code", "known_error": "In our tests on 74 crystals, 83 quadrupole couplings of various elements lay typically 10% from the measured ones, and within 25% four times in five, though small ones can be far off."}, "notes": ["The gradients are for atoms at rest. Vzz is the tensor's principal value of largest size. A coupling is the size of eQVzz/h, for the isotope's tabulated quadrupole moment Q (Stone, IAEA, INDC(NDS)-0833, 2021). A site's number counts its element's sites in the structure's order."], "caution": "Some of these results are doubtful; see the notes after them.", "values": {"sites": {"Ni1": {"Vzz_1e21_V_per_m2": -5.14, "asymmetry": 0.81, "isotope": "61Ni", "quadrupole_coupling_size_MHz": 20.1, "highest_NQR_line_MHz": 11.1}, "Ni2": {"Vzz_1e21_V_per_m2": -4.39, "asymmetry": 0.45, "isotope": "61Ni", "quadrupole_coupling_size_MHz": 17.2, "highest_NQR_line_MHz": 8.88}, "Ni3": {"Vzz_1e21_V_per_m2": -5.77, "asymmetry": 0.65, "isotope": "61Ni", "quadrupole_coupling_size_MHz": 22.6, "highest_NQR_line_MHz": 12.1}, "B1": {"Vzz_1e21_V_per_m2": 1.11, "asymmetry": 0.51, "Vzz_axis": "along b (towards a neighbouring B)", "isotope": "11B", "quadrupole_coupling_size_MHz": 1.09, "highest_NQR_line_MHz": 0.568}, "B2": {"Vzz_1e21_V_per_m2": 0.42, "asymmetry": 0.34, "Vzz_axis": "along b", "isotope": "11B", "quadrupole_coupling_size_MHz": 0.412, "highest_NQR_line_MHz": 0.21}, "P1": {"Vzz_1e21_V_per_m2": -2.56, "asymmetry": 0.36}, "P2": {"Vzz_1e21_V_per_m2": 4.83, "asymmetry": 0.73}}}, "structure": {"cell": {"a": 6.611, "b": 6.73, "c": 7.518}, "sites": [["Ni", "8l", 0, 0.3106, 0.2405], ["Ni", "8m", 0.1873, 0, 0.1696], ["Ni", "8n", 0.2903, 0.3144, 0], ["B", "4g", 0, 0.1552, 0], ["B", "4i", 0, 0, 0.3786], ["P", "2b", 0, 0.5, 0.5], ["P", "2d", 0.5, 0, 0.5]], "relaxed_in": "r²SCAN", "starting_structure": "a calculated one from the Alexandria database"}, "ground_state": {"method": "r²SCAN", "program": "our DFT code", "energy_above_hull_meV_per_atom": 72, "magnetic_order": "none"}, "notes_on_the_results": {"notes": ["By Löwdin's projections, B1's p orbital along the axis of Vzz holds 0.79 electrons, and the two across it 1.03 each on average; B2's p orbital along the axis of Vzz holds 0.97 electrons, and the two across it 0.96 each on average. These counts move charge from anions to cations, so they compare only between sites with like neighbours, and to about 0.03 electron. In our tests such counts followed large changes of a gradient, but not always those of about 10%.", "The gradient at Ni1, Ni2 and Ni3 is less sure than the known error says. In our repeats of gradients over 0.3 × 10²¹ V/m² that passed our other checks, our DFT code's and VASP's sizes differed by over a quarter at 17 of 48 sites of Ni and 12 of 44 of Ir, against 4% of all others.", "At Ni1, Ni2, Ni3, P1 and P2, a coarser mesh of k-points may change the gradient by up to a quarter, or by 0.04 × 10²¹ V/m² where it is small.", "Where the asymmetry is near 1, Vzz's sign and axis say little."]}, "run_times": {"this_property": ["Our DFT code, r²SCAN single point with electric field gradients, 2 runs (18 atoms): 17 s (8×8×8 k-mesh) and 32 s (11×11×11 k-mesh) on 16 vCPUs (AMD EPYC).", "Our DFT code, r²SCAN single point (18 atoms, 8×8×8 k-mesh): 26 s on 16 vCPUs (AMD EPYC).", "Together these used 20 vCPU-minutes."]}}